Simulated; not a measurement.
{"formula": "Nb8V2W", "space_group": "C2/m", "property": "orbital make-up of the electronic states", "method": {"name": "r²SCAN, with Löwdin's projections of the states", "program": "our DFT code", "known_error": "In our tests on 61 crystals, our DFT code and VASP agreed within 0.05 eV on a centre and 1 point on a share nine times in ten, but another choice of orbitals often changes a share by 10 to 60% of itself, and typically moves a centre by 0.1 eV, or by 0.3 for an early metal's d and 0.7 for a metal's p."}, "notes": ["Our DFT code projects the states on free atoms' orbitals, made orthogonal by Löwdin's method, and our own script averages over energy, so counts and shares are approximate.", "A shell's centre is the mean energy of the middle 80% of its filled states, over all its element's atoms, and its marks are the means around their 10% and 90% points. Its count includes its share of the bonds, so a formally empty shell has one too.", "Energies are from the Fermi level, and states are counted down to −17 eV. A shell may have gaps between its marks, so its centre is a mean and needn't be a level. Weight in a distant band can pull a mark far out, and the centre too.", "Densities of states are of both spins, and are converged to about 5%, except beside narrow peaks and in dips. Those at the Fermi level are averaged over about 0.1 eV, so beside a steep edge they take in its tail.", "The rest of the states lies in shells that aren't named, such as most elements' outer s, or in no orbital, as between the atoms. Most metals' empty p shells aren't projected on, so their neighbours' counts and shares take in part of that weight.", "These states are calculated without spin–orbit coupling, which would split W 5d.", "The remaining notes are on the crystal's structure and ground state.", "A non-collinear magnetic order, of which none was calculated, may be lower.", "r²SCAN can give a metal moments that are too large, or that the real one lacks, and can choose the wrong order."], "values": {"filled_shells": {"Nb 4d": {"electrons_per_atom": 4.3, "centre_eV": -1.81, "lower_mark_eV": -3.5, "upper_mark_eV": -0.4}, "V 3d": {"electrons_per_atom": 3.8, "centre_eV": -1.36, "lower_mark_eV": -2.8, "upper_mark_eV": -0.3}, "W 5d": {"electrons_per_atom": 4.9, "centre_eV": -1.96, "lower_mark_eV": -3.5, "upper_mark_eV": -0.5}}, "states_at_the_fermi_level_per_eV_per_atom": 1.06, "mean_states_per_eV_per_atom_in_ranges_from_the_fermi_level": {"−1.5 to 0 eV": 1.41, "−0.3 to 0 eV": 1.22, "0 to 0.3 eV": 0.99, "0 to 1.5 eV": 0.66}, "shares_at_the_fermi_level_percent": {"Nb 4d": 60, "V 3d": 21, "W 5d": 5, "the rest": 15}, "states_at_the_fermi_level_per_eV_per_atom_of_its_element": {"Nb 4d": 0.88, "V 3d": 1.2, "W 5d": 0.54}}, "structure": {"cell": {"a": 15.343, "b": 4.539, "c": 5.415, "beta": 89.65}, "sites": [["Nb", "4i", 0.0933, 0, 0.4462], ["Nb", "4i", 0.1828, 0, 0.9035], ["Nb", "4i", 0.3609, 0, 0.8149], ["Nb", "4i", 0.4541, 0, 0.2674], ["V", "4i", 0.2725, 0, 0.3687], ["W", "2a", 0, 0, 0]], "relaxed_in": "r²SCAN", "starting_structure": "a calculated one from the Alexandria database"}, "ground_state": {"method": "r²SCAN", "program": "our DFT code", "energy_above_hull_meV_per_atom": 53, "magnetic_order": "antiferromagnetic"}, "notes_on_the_results": {"notes": ["Within 1.5 eV of the Fermi level the density of states, per eV and atom and averaged over about 0.1 eV, is highest (1.71) at the lower end of that range. Within 1.5 eV of the Fermi level it is lowest (0.50) at +1.00 eV."]}, "run_times": {"this_property": ["Our DFT code, r²SCAN single point with density of states (22 atoms, 256 k-points, 1,350-point k-mesh for the density of states, spin-polarised): 6.7 min on 16 vCPUs (AMD EPYC)."]}}